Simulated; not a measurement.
{"material": "YRh on InAlAs₂(001)", "family": "metallic compounds on III–V and II–VI semiconductors", "design": {"semiconductor": "InAlAs2", "face": "(001)", "contact": "YRh"}, "name": "YRh on InAlAs₂(001)", "semiconductor": "InAlAs2", "semiconductor_face": "(001)", "contact": "YRh", "contact_structure": "relaxed from COD 2310893", "contact_space_group": "Pm-3m", "spin": "none, so any magnetic order is left out", "terminating_element": null, "segregated_element": null, "method": "Periodic cells of alternating semiconductor and contact, each with two interfaces and its own orientation of the contact, which takes the strain. The learned potential PET-MAD chose each cell's endings and arrangement. Our DFT code then relaxed all but the semiconductor's middle in r²SCAN (PAW, 480 eV). A barrier joins r²SCAN's Fermi level to the bulk's HSE06 band edges through the electrostatic potential in that middle, with spin–orbit coupling in the valence edge. It and the interface energy are means of the cell's two interfaces. The interface energy is against the bulk semiconductor and the strained contact, whose strain energy is the learned potential's, at the chemical potentials given, which are in the middle of any range that is left free, and against the pure element for any added atoms. That with no reservoir has each cell at the potentials that favour it least, of those that the two crystals allow with the difference between the two mixed elements held as given. A relaxation has settled once its forces are under 0.12 eV/Å and the next step promises under 0.03 eV, or once they are under 0.35 eV/Å and two steps have gained under 0.03 eV.", "check_against_measurements": {"summary": "This method failed its comparison with measurements on such contacts. Against 47 published barriers of cleanly laid contacts on III–V crystals, nearly all pure metals and two on an antimony-covered face, it was 0.30 eV off (root mean square), and 0.19 eV too low on average. The difference between two contacts on one crystal was 0.22 eV off, which is worse than the 0.17 eV of predicting none, though the difference between two semiconductors under one metal did beat that. These compounds, the ordered alloys and interface energies are unchecked. So these values are this method's, and aren't known to be a real contact's.", "properties": {}}, "notes": ["arsenic's chemical potential is against its layers as r²SCAN relaxed them, which lie much further apart than in grey arsenic", "every interface is clean and at 0 K; the search lets the outer 3 to 4 Å of each crystal mix, which for a reactive metal can take up most or all of the contact, as that may be only 11 Å thick", "the search is short and can miss the lowest arrangement, and the barriers have no image lowering or band bending", "the k-mesh is shifted to leave out the zone's centre, so states at a band's very edge aren't sampled; a negative barrier means that the Fermi level lies in the band, and its size is rough", "VASP supplied the band edges' small steps from the k-mesh to the true extrema, and the spin–orbit shift", "the two mixed elements' chemical potentials differ as the energies of formation of InAs and AlAs do, or as nearly as the contact allows", "InAlAs₂ is an ordered crystal, which stands for the alloy with equal parts"], "caution": "Some of these results are doubtful; see the notes after them.", "electron_barrier_eV": 0.2, "hole_barrier_eV": 1.16, "hse06_band_gap_eV": 1.36, "interface_energy_J_per_m2": -0.25, "interface_energy_with_no_reservoir_J_per_m2": 0.5, "values_are": "means over the cells", "cells_without_a_result": 0, "barrier_standard_error_eV": 0.13, "barrier_standard_error_is": "from the difference between a cell's two interfaces", "chemical_potentials_against_the_elements_eV": {"In": -0.37, "Al": -0.85, "As": -0.37, "Y": -0.89, "Rh": -0.89}, "cells": [{"contact_face": "(110)", "contact_strains_percent": [5.4, -0.7], "area_angstrom2": 103.6, "formula": "Al23As54In24Rh28Y37", "electron_barrier_eV": 0.36, "hole_barrier_eV": 1.0, "interface_energy_J_per_m2": -0.39, "rough_electron_barriers_at_the_semiconductors_upper_and_lower_faces_from_the_field_in_its_middle_eV": [0.66, 0.06], "k_mesh": [4, 2, 1], "largest_force_eV_per_angstrom": 0.078, "relaxation_settled": true, "thickest_mixed_layer_angstrom": 5.7, "contact_atoms": 65, "contact_atoms_over_3.6_angstrom_from_the_semiconductors": 28, "structure_from_the_learned_potential": {"lattice_angstrom": [[4.156, 4.156, 0.0], [-12.467, 12.467, 0.0], [7.25, -4.383, 37.955]], "species": ["Rh", "Rh", "Rh", "Rh", "Rh", "Y", "Y", "Y", "Y", "Y", "Y", "As", "Rh", "As", "As", "Y", "Y", "Y", "Rh", "Rh", "As", "As", "As", "Y", "Y", "Y", "In", "In", "In", "In", "In", "Y", "Y", "As", "In", "As", "As", "As", "As", "As", "Al", "Al", "Al", "Al", "Al", "Al", "As", "As", "As", "As", "As", "As", "In", "In", "In", "In", "In", "In", "As", "As", "As", "As", "As", "As", "Al", "Al", "Al", "Al", "Al", "Al", "As", "As", "As", "As", "As", "As", "In", "In", "In", "In", "In", "In", "As", "As", "As", "As", "As", "As", "Al", "Al", "Al", "Al", "Al", "Al", "As", "As", "As", "As", "As", "As", "In", "In", "In", "In", "In", "In", "As", "As", "As", "As", "As", "Y", "As", "Al", "Al", "Al", "Y", "Al", "As", "As", "As", "Y", "Al", "Y", "Rh", "Y", "As", "Rh", "As", "As", "Y", "Y", "Y", "Rh", "Y", "Y", "Y", "Rh", "Rh", "Rh", "Rh", "Rh", "Rh", "Rh", "Rh", "Rh", "Rh", "Rh", "Y", "Y", "Y", "Y", "Y", "Y", "Rh", "Rh", "Rh", "Rh", "Rh", "Rh", "Y", "Y", "Y", "Y", "Y", "Y"], "cartesian_positions_angstrom": [[1.682, 5.274, -16.089], [-4.531, 11.394, -16.046], [-7.971, 12.091, -15.964], [-5.194, 6.712, -15.906], [-1.53, 6.067, -15.802], [-6.656, 9.422, -15.838], [-0.271, 3.045, -15.746], [0.383, 8.296, -15.759], [-2.982, 8.796, -15.665], [-9.213, 15.065, -15.706], [-5.868, 13.979, -15.674], [-10.814, 12.659, -15.097], [3.539, 4.907, -13.999], [-5.086, 8.187, -13.843], [-1.716, 4.343, -13.661], [0.706, 5.848, -13.61], [-4.591, 11.024, -13.282], [-8.208, 12.155, -13.307], [-10.268, 14.072, -13.089], [-2.031, 10.357, -13.025], [-5.457, 13.757, -12.787], [-1.073, 8.088, -12.832], [2.154, 3.941, -12.064], [-3.307, 6.385, -12.455], [-7.589, 15.638, -12.374], [-0.376, 2.486, -11.861], [0.83, 7.372, -10.827], [-6.526, 8.464, -11.481], [-10.054, 13.382, -10.466], [-6.164, 10.876, -10.026], [-6.007, 13.699, -10.105], [-1.989, 9.53, -10.303], [1.943, 4.402, -9.336], [-4.175, 7.627, -9.827], [-2.966, 5.438, -9.063], [0.013, 2.09, -8.853], [-8.288, 14.673, -8.838], [-3.928, 10.762, -8.598], [-0.384, 6.012, -8.592], [-8.285, 10.506, -8.51], [-4.081, 12.648, -7.125], [-8.307, 12.633, -7.303], [-0.099, 8.092, -7.239], [-4.19, 8.63, -7.459], [0.151, 0.078, -7.309], [-0.165, 3.976, -7.155], [-6.243, 12.505, -5.912], [-10.343, 12.5, -5.904], [-2.179, 8.302, -5.97], [-6.129, 8.33, -5.912], [2.096, 4.155, -6.008], [-2.192, 4.092, -5.842], [-6.233, 10.389, -4.298], [-6.233, 14.545, -4.298], [-2.078, 6.233, -4.298], [-6.233, 6.233, -4.298], [2.078, 2.078, -4.298], [2.078, 6.233, -4.298], [-4.156, 10.389, -2.695], [-8.311, 10.389, -2.695], [0.0, 6.233, -2.695], [-4.156, 6.233, -2.695], [-8.311, 14.545, -2.695], [0.0, 2.078, -2.695], [-4.156, 12.467, -1.348], [-8.311, 12.467, -1.348], [0.0, 8.311, -1.348], [-4.156, 8.311, -1.348], [0.0, 0.0, -1.348], [0.0, 4.156, -1.348], [-6.233, 12.467, 0.0], [-10.389, 12.467, 0.0], [-2.078, 8.311, 0.0], [-6.233, 8.311, 0.0], [2.078, 4.156, 0.0], [-2.078, 4.156, 0.0], [-6.233, 10.389, 1.603], [-6.233, 14.545, 1.603], [-2.078, 6.233, 1.603], [-6.233, 6.233, 1.603], [2.078, 2.078, 1.603], [2.078, 6.233, 1.603], [-4.156, 10.389, 3.206], [-8.311, 10.389, 3.206], [0.0, 6.233, 3.206], [-4.156, 6.233, 3.206], [-8.311, 14.545, 3.206], [0.0, 2.078, 3.206], [-4.156, 12.467, 4.554], [-8.311, 12.467, 4.554], [0.0, 8.311, 4.554], [-4.156, 8.311, 4.554], [0.0, 0.0, 4.554], [0.0, 4.156, 4.554], [-6.231, 12.426, 5.902], [-10.356, 12.554, 5.85], [-2.11, 8.261, 5.94], [-6.268, 8.296, 5.902], [2.1, 4.266, 5.93], [-2.084, 4.095, 5.972], [-9.776, 10.471, 7.253], [-6.798, 10.342, 7.472], [-10.167, 14.637, 7.43], [-2.359, 10.377, 7.469], [-2.103, 6.173, 7.571], [2.082, 6.234, 7.738], [-7.902, 14.54, 8.831], [-4.386, 6.181, 9.072], [-4.529, 10.439, 9.086], [0.333, 1.942, 9.151], [-0.111, 5.968, 9.305], [-5.989, 12.736, 9.91], [-8.776, 11.178, 10.237], [-0.384, 8.166, 10.254], [-4.445, 8.338, 10.275], [-11.493, 12.25, 10.297], [-8.981, 13.867, 11.432], [0.375, 2.297, 11.571], [-2.437, 8.265, 11.832], [-6.243, 8.513, 12.006], [-2.872, 3.977, 12.088], [-0.505, 5.548, 12.429], [-7.737, 10.6, 12.486], [-4.222, 10.756, 12.618], [-12.031, 12.539, 12.645], [-4.512, 6.171, 12.658], [-6.399, 12.752, 12.679], [-1.655, 2.03, 12.782], [2.178, 3.764, 12.779], [-9.781, 11.989, 13.374], [0.25, 2.527, 14.863], [-2.426, 8.151, 14.936], [-8.678, 14.482, 14.965], [-7.1, 11.406, 14.892], [-5.96, 8.71, 14.988], [-3.103, 3.42, 14.974], [-9.334, 9.56, 15.089], [2.302, 4.633, 15.143], [-1.018, 5.494, 15.191], [-3.857, 10.79, 15.254], [-4.552, 6.107, 15.299], [-10.824, 12.404, 15.456], [-6.95, 14.118, 17.363], [-7.616, 9.204, 17.363], [2.038, 2.259, 17.356], [-0.781, 7.828, 17.388], [-1.433, 2.923, 17.331], [-4.195, 8.449, 17.422], [-8.967, 12.033, 17.461], [-5.578, 11.268, 17.421], [-0.114, 0.22, 17.491], [-2.794, 5.754, 17.48], [0.634, 5.0, 17.383], [-6.293, 6.344, 17.52], [-7.278, 11.63, 19.838], [-3.842, 10.96, 19.796], [-10.702, 12.391, 19.862], [-1.142, 5.356, 19.806], [2.406, 4.664, 19.851], [-4.583, 5.966, 19.849], [-9.415, 9.582, 19.773], [-5.956, 8.858, 19.72], [-8.625, 14.482, 19.804], [-3.191, 3.249, 19.684], [0.353, 2.608, 19.736], [-2.571, 8.118, 19.906]]}, "structure_relaxed_in_r2scan": {"lattice_angstrom": [[4.156, 4.156, 0.0], [-12.467, 12.467, 0.0], [7.265, -4.363, 37.942]], "species": ["Rh", "Rh", "Rh", "Rh", "Rh", "Y", "Y", "Y", "Y", "Y", "Y", "As", "Rh", "As", "As", "Y", "Y", "Y", "Rh", "Rh", "As", "As", "As", "Y", "Y", "Y", "In", "In", "In", "In", "In", "Y", "Y", "As", "In", "As", "As", "As", "As", "As", "Al", "Al", "Al", "Al", "Al", "Al", "As", "As", "As", "As", "As", "As", "In", "In", "In", "In", "In", "In", "As", "As", "As", "As", "As", "As", "Al", "Al", "Al", "Al", "Al", "Al", "As", "As", "As", "As", "As", "As", "In", "In", "In", "In", "In", "In", "As", "As", "As", "As", "As", "As", "Al", "Al", "Al", "Al", "Al", "Al", "As", "As", "As", "As", "As", "As", "In", "In", "In", "In", "In", "In", "As", "As", "As", "As", "As", "Y", "As", "Al", "Al", "Al", "Y", "Al", "As", "As", "As", "Y", "Al", "Y", "Rh", "Y", "As", "Rh", "As", "As", "Y", "Y", "Y", "Rh", "Y", "Y", "Y", "Rh", "Rh", "Rh", "Rh", "Rh", "Rh", "Rh", "Rh", "Rh", "Rh", "Rh", "Y", "Y", "Y", "Y", "Y", "Y", "Rh", "Rh", "Rh", "Rh", "Rh", "Rh", "Y", "Y", "Y", "Y", "Y", "Y"], "cartesian_positions_angstrom": [[1.69, 5.234, -16.049], [-4.631, 11.422, -16.039], [-7.996, 12.083, -15.904], [-5.27, 6.677, -15.821], [-1.588, 6.161, -15.688], [-6.726, 9.414, -15.86], [-0.282, 2.985, -15.73], [0.365, 8.313, -15.703], [-3.052, 8.764, -15.656], [-9.231, 15.044, -15.648], [-5.915, 14.014, -15.65], [-10.844, 12.665, -15.018], [3.541, 4.898, -13.896], [-5.212, 8.23, -13.819], [-1.696, 4.365, -13.657], [0.744, 5.833, -13.591], [-4.499, 11.025, -13.331], [-8.182, 12.119, -13.268], [-10.3, 14.027, -13.038], [-1.937, 10.313, -12.948], [-5.455, 13.718, -12.76], [-1.05, 8.054, -12.762], [2.151, 3.866, -12.041], [-3.316, 6.431, -12.485], [-7.576, 15.598, -12.279], [-0.388, 2.536, -11.836], [0.854, 7.295, -10.818], [-6.59, 8.282, -11.26], [-10.058, 13.406, -10.433], [-6.119, 10.824, -10.118], [-5.963, 13.637, -10.063], [-1.892, 9.397, -10.139], [1.958, 4.453, -9.326], [-4.157, 7.579, -9.786], [-2.922, 5.369, -9.106], [0.041, 2.116, -8.837], [-8.266, 14.714, -8.856], [-3.914, 10.744, -8.593], [-0.399, 6.045, -8.578], [-8.24, 10.518, -8.526], [-4.085, 12.654, -7.144], [-8.292, 12.646, -7.331], [-0.106, 8.126, -7.222], [-4.195, 8.623, -7.454], [0.174, 0.1, -7.305], [-0.17, 3.999, -7.151], [-6.243, 12.504, -5.912], [-10.319, 12.502, -5.904], [-2.188, 8.304, -5.942], [-6.136, 8.33, -5.903], [2.102, 4.164, -6.016], [-2.193, 4.1, -5.83], [-6.233, 10.389, -4.298], [-6.233, 14.545, -4.298], [-2.078, 6.233, -4.298], [-6.233, 6.233, -4.298], [2.078, 2.078, -4.298], [2.078, 6.233, -4.298], [-4.156, 10.389, -2.695], [-8.311, 10.389, -2.695], [0.0, 6.233, -2.695], [-4.156, 6.233, -2.695], [-8.311, 14.545, -2.695], [0.0, 2.078, -2.695], [-4.156, 12.467, -1.348], [-8.311, 12.467, -1.348], [0.0, 8.311, -1.348], [-4.156, 8.311, -1.348], [0.0, 0.0, -1.348], [0.0, 4.156, -1.348], [-6.233, 12.467, 0.0], [-10.389, 12.467, 0.0], [-2.078, 8.311, 0.0], [-6.233, 8.311, 0.0], [2.078, 4.156, 0.0], [-2.078, 4.156, 0.0], [-6.233, 10.389, 1.603], [-6.233, 14.545, 1.603], [-2.078, 6.233, 1.603], [-6.233, 6.233, 1.603], [2.078, 2.078, 1.603], [2.078, 6.233, 1.603], [-4.156, 10.389, 3.206], [-8.311, 10.389, 3.206], [0.0, 6.233, 3.206], [-4.156, 6.233, 3.206], [-8.311, 14.545, 3.206], [0.0, 2.078, 3.206], [-4.156, 12.467, 4.554], [-8.311, 12.467, 4.554], [0.0, 8.311, 4.554], [-4.156, 8.311, 4.554], [0.0, 0.0, 4.554], [0.0, 4.156, 4.554], [-6.23, 12.446, 5.88], [-10.359, 12.575, 5.85], [-2.105, 8.257, 5.926], [-6.247, 8.26, 5.863], [2.1, 4.256, 5.925], [-2.083, 4.085, 5.955], [-9.715, 10.483, 7.244], [-6.792, 10.32, 7.406], [-10.145, 14.639, 7.477], [-2.344, 10.37, 7.475], [-2.101, 6.164, 7.559], [2.103, 6.224, 7.746], [-7.852, 14.582, 8.816], [-4.366, 6.175, 9.067], [-4.518, 10.428, 9.049], [0.322, 1.985, 9.169], [-0.106, 5.963, 9.27], [-6.009, 12.712, 9.881], [-8.709, 11.212, 10.203], [-0.368, 8.149, 10.241], [-4.427, 8.336, 10.249], [-11.417, 12.288, 10.282], [-8.941, 13.935, 11.438], [0.43, 2.28, 11.609], [-2.414, 8.262, 11.796], [-6.202, 8.493, 11.988], [-2.839, 3.954, 12.055], [-0.498, 5.533, 12.421], [-7.743, 10.56, 12.409], [-4.198, 10.741, 12.561], [-11.933, 12.508, 12.634], [-4.471, 6.156, 12.623], [-6.323, 12.744, 12.62], [-1.613, 2.022, 12.802], [2.223, 3.759, 12.826], [-9.67, 12.084, 13.446], [0.21, 2.515, 14.898], [-2.447, 8.178, 14.932], [-8.739, 14.507, 15.003], [-7.17, 11.434, 14.762], [-6.01, 8.732, 14.95], [-3.105, 3.445, 14.954], [-9.379, 9.555, 15.081], [2.246, 4.641, 15.173], [-1.029, 5.542, 15.154], [-3.946, 10.821, 15.213], [-4.579, 6.136, 15.254], [-10.888, 12.377, 15.455], [-6.992, 14.112, 17.427], [-7.689, 9.193, 17.378], [1.998, 2.282, 17.414], [-0.82, 7.86, 17.389], [-1.484, 2.933, 17.351], [-4.243, 8.47, 17.415], [-9.037, 12.028, 17.468], [-5.667, 11.264, 17.412], [-0.151, 0.241, 17.528], [-2.847, 5.805, 17.461], [0.573, 5.026, 17.378], [-6.356, 6.371, 17.486], [-7.323, 11.628, 19.853], [-3.896, 10.945, 19.788], [-10.733, 12.397, 19.904], [-1.191, 5.383, 19.772], [2.36, 4.688, 19.842], [-4.629, 6.028, 19.843], [-9.452, 9.573, 19.822], [-5.99, 8.832, 19.732], [-8.667, 14.483, 19.827], [-3.247, 3.3, 19.684], [0.312, 2.623, 19.76], [-2.611, 8.165, 19.934]]}}, {"contact_face": "(111)", "contact_strains_percent": [3.2, -0.7], "area_angstrom2": 103.6, "formula": "Al23As54In24Rh30Y37", "electron_barrier_eV": 0.17, "hole_barrier_eV": 1.19, "interface_energy_J_per_m2": -0.2, "rough_electron_barriers_at_the_semiconductors_upper_and_lower_faces_from_the_field_in_its_middle_eV": [0.41, -0.07], "k_mesh": [4, 2, 1], "largest_force_eV_per_angstrom": 0.088, "relaxation_settled": true, "thickest_mixed_layer_angstrom": 4.3, "contact_atoms": 67, "contact_atoms_over_3.6_angstrom_from_the_semiconductors": 34, "structure_from_the_learned_potential": {"lattice_angstrom": [[-8.311, 0.0, 0.0], [-4.156, -12.467, 0.0], [-0.161, -6.354, 38.303]], "species": ["Rh", "Rh", "Rh", "Rh", "Rh", "Y", "Y", "Y", "Y", "Y", "Rh", "Rh", "Rh", "Rh", "Rh", "As", "Y", "Y", "As", "As", "As", "As", "Y", "Y", "As", "Y", "Y", "In", "In", "In", "In", "Y", "In", "As", "As", "As", "As", "In", "As", "As", "Al", "Al", "Al", "Al", "Al", "Al", "As", "As", "As", "As", "As", "As", "In", "In", "In", "In", "In", "In", "As", "As", "As", "As", "As", "As", "Al", "Al", "Al", "Al", "Al", "Al", "As", "As", "As", "As", "As", "As", "In", "In", "In", "In", "In", "In", "As", "As", "As", "As", "As", "As", "Al", "Al", "Al", "Al", "Al", "Al", "As", "As", "As", "As", "As", "As", "In", "In", "In", "In", "In", "In", "As", "As", "As", "As", "As", "As", "Al", "Al", "Al", "Al", "Al", "As", "Y", "As", "As", "As", "As", "As", "Y", "Y", "Y", "Y", "Rh", "Rh", "Rh", "Rh", "Rh", "Y", "Y", "Y", "Y", "Y", "Rh", "Rh", "Rh", "Rh", "Rh", "Y", "Y", "Y", "Y", "Y", "Rh", "Rh", "Rh", "Rh", "Rh", "Y", "Y", "Y", "Y", "Y", "Rh", "Rh", "Rh", "Rh", "Rh", "Y", "Y", "Y", "Y", "Y"], "cartesian_positions_angstrom": [[-8.37, -1.948, -16.583], [-8.224, -7.059, -16.619], [-4.23, 0.366, -16.626], [-4.077, -4.539, -16.401], [-4.07, -9.541, -16.452], [-5.366, -7.041, -15.66], [-9.564, -4.39, -15.479], [-9.541, -9.635, -15.496], [-1.562, 0.531, -15.561], [-5.744, -2.124, -15.496], [-2.967, -1.864, -14.876], [-7.08, 0.366, -14.871], [-10.521, -6.952, -14.542], [-6.802, -9.253, -14.562], [-6.784, -4.827, -14.648], [-7.979, -7.042, -14.169], [-4.174, -4.765, -13.356], [-4.118, -9.373, -13.449], [-1.986, -2.92, -12.88], [-10.191, -11.046, -12.881], [-6.252, -11.124, -12.625], [-6.29, -3.029, -12.336], [-8.229, -0.923, -12.895], [-4.077, -0.704, -12.795], [-2.698, -7.15, -12.131], [-8.485, -5.127, -12.174], [-8.431, -8.99, -12.105], [-5.679, -6.963, -11.266], [-5.964, -9.725, -10.243], [-2.075, -2.932, -10.182], [-10.368, -13.658, -10.075], [-6.116, -4.278, -9.587], [-10.462, -10.856, -10.169], [-4.125, -2.152, -8.653], [-8.301, -2.159, -8.684], [-8.147, -6.194, -8.799], [-8.209, -10.299, -8.831], [-2.226, -5.745, -9.815], [-4.392, -6.3, -8.542], [-4.134, -10.392, -8.543], [-8.266, -8.263, -7.363], [-8.373, -4.234, -7.255], [-4.13, -8.327, -7.163], [-4.149, -4.222, -7.132], [-4.114, 0.047, -7.356], [-0.018, -0.059, -7.253], [-10.316, -8.291, -5.933], [-2.073, -4.156, -5.884], [-6.249, -8.322, -5.913], [-6.286, -4.15, -5.914], [-10.355, -12.467, -5.974], [-6.246, -12.472, -5.932], [-10.389, -10.389, -4.298], [-2.078, -6.233, -4.298], [-6.233, -10.389, -4.298], [-6.233, -6.233, -4.298], [-6.233, -2.078, -4.298], [-2.078, -2.078, -4.298], [-8.311, -10.389, -2.695], [-8.311, -6.233, -2.695], [-4.156, -10.389, -2.695], [-4.156, -6.233, -2.695], [-4.156, -2.078, -2.695], [-8.311, -2.078, -2.695], [-8.311, -8.311, -1.348], [-8.311, -4.156, -1.348], [-4.156, -8.311, -1.348], [-4.156, -4.156, -1.348], [-4.156, 0.0, -1.348], [0.0, 0.0, -1.348], [-10.389, -8.311, 0.0], [-2.078, -4.156, 0.0], [-6.233, -8.311, 0.0], [-6.233, -4.156, 0.0], [-10.389, -12.467, 0.0], [-6.233, -12.467, 0.0], [-10.389, -10.389, 1.603], [-2.078, -6.233, 1.603], [-6.233, -10.389, 1.603], [-6.233, -6.233, 1.603], [-6.233, -2.078, 1.603], [-2.078, -2.078, 1.603], [-8.311, -10.389, 3.206], [-8.311, -6.233, 3.206], [-4.156, -10.389, 3.206], [-4.156, -6.233, 3.206], [-4.156, -2.078, 3.206], [-8.311, -2.078, 3.206], [-8.311, -8.311, 4.554], [-8.311, -4.156, 4.554], [-4.156, -8.311, 4.554], [-4.156, -4.156, 4.554], [-4.156, 0.0, 4.554], [0.0, 0.0, 4.554], [-10.389, -8.289, 5.892], [-2.068, -4.168, 5.915], [-6.234, -8.284, 5.905], [-6.243, -4.183, 5.924], [-10.404, -12.485, 5.926], [-6.222, -12.454, 5.924], [-2.04, -2.079, 7.486], [-10.403, -10.368, 7.463], [-6.288, -2.11, 7.509], [-10.235, -6.235, 7.529], [-6.249, -10.353, 7.495], [-6.353, -6.241, 7.564], [-4.12, -6.254, 9.005], [-4.152, -2.121, 9.092], [-8.34, -10.332, 9.059], [-4.155, -10.307, 9.13], [-8.334, -2.184, 9.224], [-8.31, -6.593, 9.254], [-8.38, -12.418, 10.212], [-4.133, -4.224, 10.34], [-8.34, -4.496, 10.382], [-0.049, 0.028, 10.351], [-4.113, -8.19, 10.508], [-6.182, -4.186, 11.835], [-8.298, -9.545, 11.786], [-6.104, -7.947, 12.003], [-6.315, -12.271, 11.869], [-2.121, -4.242, 11.971], [-10.412, -12.333, 11.935], [-10.597, -8.128, 12.264], [-4.245, -1.765, 12.672], [-8.372, -2.439, 12.627], [-4.276, -10.445, 12.845], [-4.227, -6.05, 12.961], [-9.892, -5.986, 13.948], [-9.866, -10.726, 13.966], [-1.514, -0.852, 14.119], [-5.692, -3.43, 14.171], [-5.65, -8.605, 14.318], [-7.23, -5.97, 14.547], [-7.141, -11.008, 14.85], [-6.885, -0.743, 14.938], [-2.738, -3.51, 14.956], [-2.85, -8.387, 15.077], [-8.373, -3.335, 15.782], [-4.223, -1.066, 15.833], [-4.362, -5.935, 15.854], [-4.302, -10.878, 15.918], [-8.444, -8.434, 15.903], [-1.452, -0.928, 16.895], [-9.803, -10.869, 16.923], [-5.747, -8.405, 16.955], [-9.779, -5.905, 16.868], [-5.678, -3.465, 16.879], [-7.063, -10.937, 17.82], [-2.929, -8.412, 17.911], [-7.092, -5.901, 17.708], [-2.864, -3.443, 17.849], [-7.024, -0.907, 17.867], [-8.408, -3.401, 18.818], [-4.26, -0.942, 18.755], [-4.275, -10.926, 18.861], [-8.475, -8.403, 18.845], [-4.306, -5.905, 18.8], [-1.5, -0.941, 19.812], [-9.808, -10.901, 19.874], [-5.73, -8.437, 19.843], [-9.876, -5.888, 19.785], [-5.648, -3.41, 19.852], [-7.114, -5.905, 20.697], [-2.875, -3.413, 20.738], [-6.949, -0.914, 20.827], [-7.044, -10.917, 20.758], [-2.979, -8.41, 20.735]]}, "structure_relaxed_in_r2scan": {"lattice_angstrom": [[-8.311, 0.0, 0.0], [-4.156, -12.467, 0.0], [-0.252, -6.319, 38.266]], "species": ["Rh", "Rh", "Rh", "Rh", "Rh", "Y", "Y", "Y", "Y", "Y", "Rh", "Rh", "Rh", "Rh", "Rh", "As", "Y", "Y", "As", "As", "As", "As", "Y", "Y", "As", "Y", "Y", "In", "In", "In", "In", "Y", "In", "As", "As", "As", "As", "In", "As", "As", "Al", "Al", "Al", "Al", "Al", "Al", "As", "As", "As", "As", "As", "As", "In", "In", "In", "In", "In", "In", "As", "As", "As", "As", "As", "As", "Al", "Al", "Al", "Al", "Al", "Al", "As", "As", "As", "As", "As", "As", "In", "In", "In", "In", "In", "In", "As", "As", "As", "As", "As", "As", "Al", "Al", "Al", "Al", "Al", "Al", "As", "As", "As", "As", "As", "As", "In", "In", "In", "In", "In", "In", "As", "As", "As", "As", "As", "As", "Al", "Al", "Al", "Al", "Al", "As", "Y", "As", "As", "As", "As", "As", "Y", "Y", "Y", "Y", "Rh", "Rh", "Rh", "Rh", "Rh", "Y", "Y", "Y", "Y", "Y", "Rh", "Rh", "Rh", "Rh", "Rh", "Y", "Y", "Y", "Y", "Y", "Rh", "Rh", "Rh", "Rh", "Rh", "Y", "Y", "Y", "Y", "Y", "Rh", "Rh", "Rh", "Rh", "Rh", "Y", "Y", "Y", "Y", "Y"], "cartesian_positions_angstrom": [[-8.357, -2.028, -16.597], [-8.166, -7.134, -16.557], [-4.205, 0.319, -16.594], [-4.039, -4.623, -16.39], [-4.038, -9.596, -16.407], [-5.355, -7.116, -15.622], [-9.519, -4.409, -15.445], [-9.517, -9.736, -15.435], [-1.525, 0.454, -15.504], [-5.717, -2.229, -15.467], [-2.978, -1.894, -14.835], [-7.067, 0.221, -14.844], [-10.5, -6.996, -14.563], [-6.8, -9.302, -14.485], [-6.788, -4.964, -14.589], [-7.989, -7.129, -14.1], [-4.079, -4.825, -13.4], [-4.094, -9.443, -13.43], [-1.964, -2.957, -12.86], [-10.231, -11.109, -12.844], [-6.285, -11.174, -12.617], [-6.315, -3.23, -12.529], [-8.185, -0.986, -12.806], [-4.155, -0.77, -12.757], [-2.702, -7.227, -12.121], [-8.527, -5.228, -12.139], [-8.487, -9.042, -12.062], [-5.691, -7.011, -11.381], [-5.945, -9.755, -10.295], [-2.118, -2.93, -10.17], [-10.384, -13.636, -10.112], [-6.095, -4.225, -9.751], [-10.441, -10.859, -10.061], [-4.163, -2.139, -8.618], [-8.313, -2.151, -8.671], [-8.149, -6.163, -8.808], [-8.165, -10.258, -8.777], [-2.286, -5.762, -9.825], [-4.445, -6.253, -8.518], [-4.165, -10.353, -8.507], [-8.26, -8.224, -7.366], [-8.366, -4.217, -7.262], [-4.15, -8.287, -7.163], [-4.171, -4.199, -7.129], [-4.13, 0.068, -7.371], [-0.017, -0.045, -7.275], [-10.322, -8.287, -5.933], [-2.078, -4.156, -5.878], [-6.256, -8.306, -5.887], [-6.293, -4.146, -5.884], [-10.364, -12.46, -5.959], [-6.252, -12.473, -5.928], [-10.389, -10.389, -4.298], [-2.078, -6.233, -4.298], [-6.233, -10.389, -4.298], [-6.233, -6.233, -4.298], [-6.233, -2.078, -4.298], [-2.078, -2.078, -4.298], [-8.311, -10.389, -2.695], [-8.311, -6.233, -2.695], [-4.156, -10.389, -2.695], [-4.156, -6.233, -2.695], [-4.156, -2.078, -2.695], [-8.311, -2.078, -2.695], [-8.311, -8.311, -1.348], [-8.311, -4.156, -1.348], [-4.156, -8.311, -1.348], [-4.156, -4.156, -1.348], [-4.156, 0.0, -1.348], [0.0, 0.0, -1.348], [-10.389, -8.311, 0.0], [-2.078, -4.156, 0.0], [-6.233, -8.311, 0.0], [-6.233, -4.156, 0.0], [-10.389, -12.467, 0.0], [-6.233, -12.467, 0.0], [-10.389, -10.389, 1.603], [-2.078, -6.233, 1.603], [-6.233, -10.389, 1.603], [-6.233, -6.233, 1.603], [-6.233, -2.078, 1.603], [-2.078, -2.078, 1.603], [-8.311, -10.389, 3.206], [-8.311, -6.233, 3.206], [-4.156, -10.389, 3.206], [-4.156, -6.233, 3.206], [-4.156, -2.078, 3.206], [-8.311, -2.078, 3.206], [-8.311, -8.311, 4.554], [-8.311, -4.156, 4.554], [-4.156, -8.311, 4.554], [-4.156, -4.156, 4.554], [-4.156, 0.0, 4.554], [0.0, 0.0, 4.554], [-10.385, -8.294, 5.882], [-2.066, -4.146, 5.903], [-6.233, -8.29, 5.892], [-6.241, -4.169, 5.909], [-10.397, -12.474, 5.919], [-6.219, -12.442, 5.918], [-2.021, -2.063, 7.507], [-10.37, -10.366, 7.491], [-6.261, -2.101, 7.52], [-10.227, -6.223, 7.514], [-6.219, -10.348, 7.522], [-6.359, -6.235, 7.55], [-4.121, -6.242, 8.941], [-4.132, -2.11, 9.093], [-8.307, -10.304, 9.075], [-4.119, -10.285, 9.134], [-8.303, -2.154, 9.215], [-8.311, -6.587, 9.233], [-8.348, -12.398, 10.224], [-4.126, -4.24, 10.314], [-8.337, -4.482, 10.364], [-0.008, 0.052, 10.362], [-4.077, -8.142, 10.493], [-6.174, -4.2, 11.801], [-8.28, -9.529, 11.865], [-6.077, -7.925, 11.949], [-6.282, -12.271, 11.841], [-2.126, -4.244, 11.922], [-10.384, -12.314, 11.931], [-10.593, -8.072, 12.22], [-4.226, -1.813, 12.64], [-8.358, -2.444, 12.654], [-4.29, -10.427, 12.843], [-4.242, -6.026, 12.969], [-9.838, -5.991, 13.88], [-9.825, -10.702, 13.974], [-1.518, -0.858, 14.104], [-5.715, -3.417, 14.146], [-5.714, -8.649, 14.28], [-7.228, -5.992, 14.555], [-7.143, -11.05, 14.848], [-6.885, -0.738, 14.932], [-2.755, -3.524, 14.949], [-2.892, -8.379, 15.044], [-8.399, -3.353, 15.808], [-4.243, -1.101, 15.846], [-4.376, -5.943, 15.849], [-4.339, -10.866, 15.922], [-8.474, -8.429, 15.872], [-1.477, -0.942, 16.894], [-9.839, -10.87, 16.912], [-5.778, -8.424, 16.948], [-9.818, -5.918, 16.855], [-5.72, -3.499, 16.864], [-7.101, -10.954, 17.832], [-2.977, -8.42, 17.891], [-7.136, -5.929, 17.736], [-2.9, -3.465, 17.849], [-7.058, -0.924, 17.863], [-8.458, -3.421, 18.833], [-4.309, -0.979, 18.744], [-4.322, -10.939, 18.859], [-8.54, -8.421, 18.823], [-4.356, -5.925, 18.805], [-1.546, -0.968, 19.802], [-9.87, -10.916, 19.86], [-5.791, -8.466, 19.815], [-9.933, -5.901, 19.77], [-5.696, -3.445, 19.847], [-7.175, -5.943, 20.707], [-2.94, -3.448, 20.752], [-7.003, -0.944, 20.815], [-7.118, -10.957, 20.738], [-3.049, -8.417, 20.737]]}}, {"contact_face": "(110)", "contact_strains_percent": [5.4, -0.7], "area_angstrom2": 103.6, "formula": "Al24As53In24Rh29Y35", "electron_barrier_eV": 0.19, "hole_barrier_eV": 1.17, "interface_energy_J_per_m2": -0.2, "k_mesh": [4, 2, 1], "largest_force_eV_per_angstrom": 0.104, "relaxation_settled": true, "thickest_mixed_layer_angstrom": 4.4, "contact_atoms": 64, "contact_atoms_over_3.6_angstrom_from_the_semiconductors": 26, "structure_from_the_learned_potential": {"lattice_angstrom": [[8.311, 0.0, 0.0], [0.0, 12.467, 0.0], [-2.532, -3.947, 36.929]], "species": ["Rh", "Rh", "Y", "Rh", "Y", "Rh", "Y", "Y", "Y", "Rh", "Rh", "Y", "As", "As", "Rh", "Y", "Rh", "As", "Y", "Y", "As", "As", "Y", "Y", "Rh", "In", "In", "In", "In", "Y", "Y", "In", "As", "As", "As", "As", "As", "As", "In", "Al", "Al", "Al", "Al", "Al", "Al", "As", "As", "As", "As", "As", "As", "In", "In", "In", "In", "In", "In", "As", "As", "As", "As", "As", "As", "Al", "Al", "Al", "Al", "Al", "Al", "As", "As", "As", "As", "As", "As", "In", "In", "In", "In", "In", "In", "As", "As", "As", "As", "As", "As", "Al", "Al", "Al", "Al", "Al", "Al", "As", "As", "As", "As", "As", "As", "In", "In", "In", "In", "In", "In", "As", "As", "As", "As", "As", "As", "Al", "Al", "Al", "Al", "Al", "Rh", "Y", "Y", "Y", "Y", "Al", "Rh", "As", "As", "As", "As", "As", "As", "Y", "Y", "Y", "Rh", "Rh", "Y", "Y", "Rh", "Rh", "Rh", "Rh", "Y", "Y", "Rh", "Y", "Rh", "Y", "Rh", "Y", "Rh", "Y", "Rh", "Y", "Rh", "Y", "Rh", "Y", "Rh", "Y", "Rh", "Y", "Rh", "Y", "Rh", "Y", "Rh"], "cartesian_positions_angstrom": [[3.713, 11.368, -15.572], [3.74, 4.966, -15.505], [3.591, 8.142, -15.42], [6.542, 2.937, -15.27], [1.021, 3.862, -15.253], [1.009, 0.902, -15.24], [6.392, 5.92, -15.214], [6.514, -0.118, -15.34], [1.024, 10.398, -15.213], [1.245, 6.6, -15.113], [6.185, 9.495, -15.044], [3.799, 2.001, -14.745], [7.991, 8.063, -14.004], [6.245, 4.127, -12.768], [1.085, 11.77, -12.729], [3.634, 10.904, -12.998], [1.9, 8.497, -12.834], [4.646, 8.301, -12.852], [3.749, 5.587, -12.862], [7.994, 1.801, -12.762], [2.033, 3.425, -12.427], [5.435, 0.53, -12.749], [0.204, 5.868, -12.229], [7.167, 10.341, -12.407], [4.448, 2.616, -11.342], [2.367, 0.871, -10.992], [1.658, 10.17, -10.515], [2.306, 7.252, -10.443], [6.04, 10.351, -9.528], [6.204, 4.215, -9.797], [2.23, 4.053, -9.669], [6.204, 13.205, -10.11], [4.292, 6.286, -8.784], [0.081, 2.123, -8.902], [8.398, 6.069, -8.878], [8.372, 10.346, -8.405], [4.201, 2.213, -8.718], [3.68, 10.412, -8.544], [6.25, 7.582, -10.702], [0.023, 0.09, -7.288], [8.381, 4.117, -7.3], [8.321, 8.171, -7.284], [4.099, 0.047, -7.284], [4.243, 4.248, -7.189], [4.099, 8.319, -7.254], [6.218, 0.025, -5.962], [6.327, 4.173, -5.922], [6.219, 8.284, -5.948], [2.06, 0.056, -5.895], [2.128, 4.149, -5.938], [2.05, 8.247, -5.892], [6.233, 10.389, -4.298], [6.233, 2.078, -4.298], [6.233, 6.233, -4.298], [2.078, 10.389, -4.298], [2.078, 2.078, -4.298], [2.078, 6.233, -4.298], [0.0, 10.389, -2.695], [0.0, 2.078, -2.695], [0.0, 6.233, -2.695], [4.156, 10.389, -2.695], [4.156, 2.078, -2.695], [4.156, 6.233, -2.695], [0.0, 0.0, -1.348], [8.311, 4.156, -1.348], [8.311, 8.311, -1.348], [4.156, 0.0, -1.348], [4.156, 4.156, -1.348], [4.156, 8.311, -1.348], [6.233, 0.0, 0.0], [6.233, 4.156, 0.0], [6.233, 8.311, 0.0], [2.078, 0.0, 0.0], [2.078, 4.156, 0.0], [2.078, 8.311, 0.0], [6.233, 10.389, 1.603], [6.233, 2.078, 1.603], [6.233, 6.233, 1.603], [2.078, 10.389, 1.603], [2.078, 2.078, 1.603], [2.078, 6.233, 1.603], [0.0, 10.389, 3.206], [0.0, 2.078, 3.206], [0.0, 6.233, 3.206], [4.156, 10.389, 3.206], [4.156, 2.078, 3.206], [4.156, 6.233, 3.206], [0.0, 0.0, 4.554], [8.311, 4.156, 4.554], [8.311, 8.311, 4.554], [4.156, 0.0, 4.554], [4.156, 4.156, 4.554], [4.156, 8.311, 4.554], [6.238, -0.031, 5.936], [6.224, 4.172, 5.905], [6.228, 8.25, 5.889], [2.082, -0.005, 5.928], [2.076, 4.235, 5.972], [2.078, 8.26, 5.899], [1.985, 10.336, 7.446], [6.234, 2.097, 7.46], [6.324, 10.304, 7.477], [2.064, 2.103, 7.474], [6.064, 6.205, 7.538], [1.986, 6.309, 7.67], [4.154, 10.327, 9.02], [8.09, 6.405, 9.185], [4.161, 2.271, 9.199], [8.279, 1.979, 9.178], [0.067, 10.106, 9.208], [4.13, 6.564, 9.323], [4.85, 12.381, 10.032], [0.272, 4.244, 10.204], [3.191, 4.58, 10.396], [7.493, 12.095, 10.408], [5.242, 8.949, 10.752], [7.756, 8.194, 10.85], [2.12, 1.734, 11.287], [5.928, 1.914, 11.91], [5.718, 6.313, 11.97], [1.651, 10.17, 11.89], [0.722, 6.58, 12.055], [1.569, 4.306, 12.271], [7.024, 10.105, 12.232], [3.986, 12.295, 12.336], [7.454, 4.162, 12.548], [3.935, 3.876, 12.68], [0.157, 0.303, 12.616], [3.728, 8.25, 12.749], [5.153, 10.445, 14.348], [2.696, 6.16, 14.466], [8.003, 8.34, 14.392], [8.235, 5.546, 14.477], [8.027, 11.266, 14.493], [8.246, 2.279, 14.59], [2.47, 0.078, 14.654], [2.402, 9.398, 14.589], [5.322, 7.301, 14.68], [5.343, 1.13, 14.679], [2.691, 3.002, 14.728], [5.542, 4.224, 14.89], [4.021, 2.089, 17.069], [6.803, 3.149, 17.049], [3.934, 8.37, 16.907], [6.682, 9.434, 16.798], [1.258, 4.247, 16.935], [4.036, 5.227, 17.021], [6.726, 0.0, 16.828], [1.214, 1.112, 16.926], [1.128, 10.402, 16.918], [3.935, 11.433, 16.879], [6.794, 6.375, 17.027], [1.194, 7.34, 16.817], [2.589, -0.08, 19.288], [5.387, 1.058, 19.405], [2.592, 6.305, 19.236], [5.351, 7.342, 19.302], [8.136, 2.038, 19.223], [2.636, 3.163, 19.334], [5.361, 10.447, 19.248], [8.14, 11.443, 19.329], [8.127, 8.5, 19.288], [2.564, 9.439, 19.332], [5.386, 4.205, 19.527], [8.098, 5.303, 19.259]]}, "structure_relaxed_in_r2scan": {"lattice_angstrom": [[8.311, 0.0, 0.0], [0.0, 12.467, 0.0], [-2.562, -3.938, 36.935]], "species": ["Rh", "Rh", "Y", "Rh", "Y", "Rh", "Y", "Y", "Y", "Rh", "Rh", "Y", "As", "As", "Rh", "Y", "Rh", "As", "Y", "Y", "As", "As", "Y", "Y", "Rh", "In", "In", "In", "In", "Y", "Y", "In", "As", "As", "As", "As", "As", "As", "In", "Al", "Al", "Al", "Al", "Al", "Al", "As", "As", "As", "As", "As", "As", "In", "In", "In", "In", "In", "In", "As", "As", "As", "As", "As", "As", "Al", "Al", "Al", "Al", "Al", "Al", "As", "As", "As", "As", "As", "As", "In", "In", "In", "In", "In", "In", "As", "As", "As", "As", "As", "As", "Al", "Al", "Al", "Al", "Al", "Al", "As", "As", "As", "As", "As", "As", "In", "In", "In", "In", "In", "In", "As", "As", "As", "As", "As", "As", "Al", "Al", "Al", "Al", "Al", "Rh", "Y", "Y", "Y", "Y", "Al", "Rh", "As", "As", "As", "As", "As", "As", "Y", "Y", "Y", "Rh", "Rh", "Y", "Y", "Rh", "Rh", "Rh", "Rh", "Y", "Y", "Rh", "Y", "Rh", "Y", "Rh", "Y", "Rh", "Y", "Rh", "Y", "Rh", "Y", "Rh", "Y", "Rh", "Y", "Rh", "Y", "Rh", "Y", "Rh", "Y", "Rh"], "cartesian_positions_angstrom": [[3.761, 11.324, -15.613], [3.771, 4.979, -15.56], [3.624, 8.162, -15.467], [6.546, 3.027, -15.238], [1.051, 3.879, -15.236], [1.062, 0.876, -15.206], [6.411, 5.929, -15.218], [6.525, -0.074, -15.365], [1.025, 10.389, -15.25], [1.266, 6.626, -15.136], [6.214, 9.549, -15.086], [3.805, 2.002, -14.791], [7.994, 8.042, -14.022], [6.212, 4.133, -12.75], [1.066, 11.735, -12.665], [3.592, 10.952, -13.033], [1.871, 8.568, -12.876], [4.556, 8.308, -12.843], [3.69, 5.569, -12.971], [7.982, 1.815, -12.765], [2.001, 3.443, -12.395], [5.42, 0.548, -12.754], [0.154, 5.9, -12.18], [7.098, 10.299, -12.493], [4.507, 2.56, -11.278], [2.344, 0.92, -10.998], [1.651, 10.124, -10.5], [2.352, 7.262, -10.488], [6.059, 10.326, -9.579], [6.214, 4.205, -9.764], [2.198, 4.121, -9.665], [6.169, 13.146, -10.089], [4.289, 6.283, -8.742], [0.079, 2.112, -8.876], [8.411, 6.038, -8.804], [8.382, 10.334, -8.37], [4.153, 2.222, -8.719], [3.7, 10.406, -8.513], [6.176, 7.578, -10.694], [0.028, 0.077, -7.281], [8.366, 4.1, -7.257], [8.33, 8.148, -7.291], [4.102, 0.054, -7.302], [4.23, 4.236, -7.184], [4.1, 8.314, -7.246], [6.216, 0.026, -5.95], [6.306, 4.159, -5.894], [6.224, 8.288, -5.934], [2.068, 0.054, -5.881], [2.123, 4.146, -5.903], [2.051, 8.254, -5.876], [6.233, 10.389, -4.298], [6.233, 2.078, -4.298], [6.233, 6.233, -4.298], [2.078, 10.389, -4.298], [2.078, 2.078, -4.298], [2.078, 6.233, -4.298], [0.0, 10.389, -2.695], [0.0, 2.078, -2.695], [0.0, 6.233, -2.695], [4.156, 10.389, -2.695], [4.156, 2.078, -2.695], [4.156, 6.233, -2.695], [0.0, 0.0, -1.348], [8.311, 4.156, -1.348], [8.311, 8.311, -1.348], [4.156, 0.0, -1.348], [4.156, 4.156, -1.348], [4.156, 8.311, -1.348], [6.233, 0.0, 0.0], [6.233, 4.156, 0.0], [6.233, 8.311, 0.0], [2.078, 0.0, 0.0], [2.078, 4.156, 0.0], [2.078, 8.311, 0.0], [6.233, 10.389, 1.603], [6.233, 2.078, 1.603], [6.233, 6.233, 1.603], [2.078, 10.389, 1.603], [2.078, 2.078, 1.603], [2.078, 6.233, 1.603], [0.0, 10.389, 3.206], [0.0, 2.078, 3.206], [0.0, 6.233, 3.206], [4.156, 10.389, 3.206], [4.156, 2.078, 3.206], [4.156, 6.233, 3.206], [0.0, 0.0, 4.554], [8.311, 4.156, 4.554], [8.311, 8.311, 4.554], [4.156, 0.0, 4.554], [4.156, 4.156, 4.554], [4.156, 8.311, 4.554], [6.241, -0.027, 5.941], [6.222, 4.165, 5.888], [6.227, 8.246, 5.885], [2.089, 0.006, 5.894], [2.07, 4.226, 5.963], [2.081, 8.281, 5.882], [2.006, 10.369, 7.451], [6.256, 2.111, 7.486], [6.355, 10.294, 7.505], [2.057, 2.083, 7.491], [6.035, 6.186, 7.548], [1.95, 6.32, 7.662], [4.179, 10.303, 9.036], [8.067, 6.343, 9.167], [4.164, 2.247, 9.183], [8.294, 1.954, 9.196], [0.106, 10.108, 9.2], [4.066, 6.555, 9.28], [4.859, 12.358, 10.062], [0.283, 4.219, 10.218], [3.168, 4.543, 10.329], [7.509, 12.055, 10.45], [5.26, 8.931, 10.796], [7.723, 8.139, 10.833], [2.182, 1.772, 11.357], [5.957, 1.928, 11.898], [5.711, 6.255, 11.891], [1.656, 10.173, 11.932], [0.719, 6.615, 12.057], [1.573, 4.351, 12.277], [7.055, 10.111, 12.172], [4.003, 12.322, 12.369], [7.483, 4.153, 12.575], [3.951, 3.878, 12.642], [0.198, 0.332, 12.605], [3.84, 8.254, 12.803], [5.165, 10.466, 14.305], [2.714, 6.17, 14.441], [7.981, 8.356, 14.394], [8.244, 5.592, 14.464], [7.967, 11.315, 14.483], [8.214, 2.256, 14.602], [2.454, 0.086, 14.666], [2.392, 9.372, 14.57], [5.342, 7.28, 14.677], [5.334, 1.131, 14.649], [2.675, 2.959, 14.683], [5.533, 4.226, 14.882], [4.012, 2.109, 17.073], [6.775, 3.148, 17.044], [3.945, 8.403, 16.888], [6.678, 9.455, 16.812], [1.258, 4.255, 16.895], [4.055, 5.265, 17.01], [6.704, 0.003, 16.824], [1.213, 1.123, 16.933], [1.111, 10.417, 16.898], [3.931, 11.422, 16.874], [6.803, 6.384, 17.051], [1.2, 7.35, 16.801], [2.588, -0.073, 19.271], [5.384, 1.064, 19.41], [2.595, 6.316, 19.192], [5.347, 7.377, 19.291], [8.125, 2.05, 19.204], [2.624, 3.155, 19.307], [5.382, 10.466, 19.264], [8.139, 11.445, 19.332], [8.144, 8.509, 19.301], [2.582, 9.462, 19.292], [5.369, 4.208, 19.515], [8.082, 5.287, 19.24]]}}, {"contact_face": "(100)", "contact_strains_percent": [-3.8, -3.8], "area_angstrom2": 86.3, "formula": "Al20As46In20Rh32Y41", "electron_barrier_eV": 0.09, "hole_barrier_eV": 1.27, "interface_energy_J_per_m2": -0.22, "rough_electron_barriers_at_the_semiconductors_upper_and_lower_faces_from_the_field_in_its_middle_eV": [-0.29, 0.46], "k_mesh": [4, 4, 1], "largest_force_eV_per_angstrom": 0.1, "relaxation_settled": true, "thickest_mixed_layer_angstrom": 5.2, "contact_atoms": 73, "contact_atoms_over_3.6_angstrom_from_the_semiconductors": 41, "structure_from_the_learned_potential": {"lattice_angstrom": [[4.156, 8.311, 0.0], [-8.311, 4.156, 0.0], [-1.329, -2.18, 42.588]], "species": ["Rh", "Rh", "Rh", "Rh", "Rh", "Rh", "Rh", "Rh", "As", "As", "Y", "Y", "Y", "Y", "Y", "Y", "As", "As", "As", "In", "In", "In", "In", "In", "Y", "Y", "As", "As", "As", "As", "As", "Al", "Al", "Al", "Al", "Al", "As", "As", "As", "As", "As", "In", "In", "In", "In", "In", "As", "As", "As", "As", "As", "Al", "Al", "Al", "Al", "Al", "As", "As", "As", "As", "As", "In", "In", "In", "In", "In", "As", "As", "As", "As", "As", "Al", "Al", "Al", "Al", "Al", "As", "As", "As", "As", "As", "In", "In", "In", "In", "In", "As", "As", "As", "As", "As", "Y", "Al", "Al", "Al", "Y", "Al", "Al", "As", "As", "As", "As", "As", "Y", "Y", "Y", "Y", "Y", "Y", "Y", "As", "Rh", "Rh", "Rh", "Rh", "Rh", "Rh", "Rh", "Rh", "Y", "Y", "Y", "Y", "Y", "Y", "Y", "Y", "Rh", "Rh", "Rh", "Rh", "Rh", "Rh", "Rh", "Rh", "Y", "Y", "Y", "Y", "Y", "Y", "Y", "Y", "Rh", "Rh", "Rh", "Rh", "Rh", "Rh", "Rh", "Rh", "Y", "Y", "Y", "Y", "Y", "Y", "Y", "Y"], "cartesian_positions_angstrom": [[-5.702, 6.135, -15.853], [-3.574, 10.288, -15.928], [0.583, 8.228, -15.544], [-0.414, 0.985, -15.747], [1.595, 5.023, -15.658], [-2.554, 7.14, -15.66], [-4.596, 3.06, -15.609], [-1.485, 4.0, -15.733], [-6.668, 3.998, -14.568], [-4.622, 8.26, -14.61], [-0.497, 5.953, -13.993], [2.926, 7.169, -13.969], [-2.513, 2.149, -13.867], [-1.89, 9.38, -13.763], [-3.962, 5.404, -13.79], [0.924, 2.711, -13.718], [-1.881, 4.455, -11.928], [0.401, 8.191, -12.619], [-0.543, 0.909, -11.915], [-4.814, 8.712, -11.971], [-6.198, 4.35, -11.713], [-2.19, 9.99, -10.402], [-2.205, 6.795, -10.358], [-1.902, 2.518, -10.124], [2.056, 7.386, -10.451], [2.031, 3.906, -9.317], [-4.23, 6.26, -8.667], [0.082, 2.14, -8.466], [0.032, 6.168, -8.764], [-4.161, 1.993, -8.784], [-4.259, 10.315, -8.676], [-4.21, 4.148, -7.377], [-4.017, 8.267, -7.188], [0.003, -0.051, -7.241], [-0.147, 4.201, -7.12], [0.086, 8.244, -7.338], [-6.226, 4.137, -5.937], [-6.224, 8.323, -5.932], [2.092, 8.3, -5.905], [-2.216, 4.168, -5.88], [-1.954, 8.315, -5.907], [-2.078, 10.389, -4.298], [-6.233, 6.233, -4.298], [2.078, 6.233, -4.298], [-2.078, 2.078, -4.298], [-2.078, 6.233, -4.298], [-4.156, 2.078, -2.695], [-4.156, 6.233, -2.695], [-4.156, 10.389, -2.695], [0.0, 2.078, -2.695], [0.0, 6.233, -2.695], [-4.156, 4.156, -1.348], [-4.156, 8.311, -1.348], [0.0, 0.0, -1.348], [0.0, 4.156, -1.348], [0.0, 8.311, -1.348], [-6.233, 4.156, 0.0], [-6.233, 8.311, 0.0], [2.078, 8.311, 0.0], [-2.078, 4.156, 0.0], [-2.078, 8.311, 0.0], [-2.078, 10.389, 1.603], [-6.233, 6.233, 1.603], [2.078, 6.233, 1.603], [-2.078, 2.078, 1.603], [-2.078, 6.233, 1.603], [-4.156, 2.078, 3.206], [-4.156, 6.233, 3.206], [-4.156, 10.389, 3.206], [0.0, 2.078, 3.206], [0.0, 6.233, 3.206], [-4.156, 4.156, 4.554], [-4.156, 8.311, 4.554], [0.0, 0.0, 4.554], [0.0, 4.156, 4.554], [0.0, 8.311, 4.554], [-6.225, 4.156, 5.969], [-6.236, 8.255, 5.948], [2.078, 8.232, 5.898], [-2.078, 4.105, 5.946], [-2.087, 8.427, 5.914], [-2.191, 6.308, 7.349], [-2.214, 1.945, 7.469], [1.974, 6.183, 7.494], [-6.211, 6.21, 7.596], [-1.979, 10.437, 7.615], [-0.2, 6.416, 9.093], [-0.063, 2.03, 9.146], [-4.182, 10.262, 9.215], [-4.086, 2.281, 9.305], [-4.073, 6.28, 9.31], [-2.008, 4.192, 10.061], [3.982, 8.226, 10.459], [0.032, 8.497, 10.567], [-3.514, 8.31, 10.707], [1.708, 5.48, 10.873], [-7.167, 6.687, 11.387], [-4.447, 5.274, 11.725], [2.057, 8.015, 12.003], [-0.458, 4.104, 12.322], [-6.785, 4.348, 12.249], [-1.687, 8.814, 12.3], [-5.115, 7.873, 12.594], [-0.878, 1.466, 14.048], [-4.585, 3.032, 14.18], [-2.763, 6.69, 14.18], [-3.836, 10.287, 14.233], [0.328, 8.073, 14.415], [1.153, 4.863, 14.538], [-5.998, 5.944, 14.676], [-1.875, 4.002, 15.076], [-1.781, 9.159, 15.987], [-4.844, 8.107, 16.072], [-2.861, 1.832, 16.086], [2.386, 7.062, 16.063], [-3.925, 4.966, 16.24], [-6.984, 3.874, 16.116], [-0.769, 6.073, 16.179], [0.266, 2.891, 16.268], [-3.864, 10.17, 17.839], [-2.836, 7.101, 17.909], [0.285, 8.107, 17.951], [1.36, 5.001, 17.996], [-5.952, 6.016, 18.058], [-4.932, 2.87, 17.914], [-1.804, 3.945, 18.086], [-0.763, 0.795, 17.88], [-7.002, 3.92, 19.713], [-1.803, 9.135, 19.716], [-2.835, 1.856, 19.725], [2.375, 7.065, 19.707], [-4.891, 8.111, 19.738], [-3.867, 4.982, 19.735], [-0.759, 6.034, 19.712], [0.273, 2.901, 19.733], [-3.869, 10.177, 21.454], [-2.827, 7.063, 21.518], [0.283, 8.101, 21.513], [1.323, 4.991, 21.516], [-5.944, 6.024, 21.5], [-4.907, 2.903, 21.503], [-1.796, 3.949, 21.547], [-0.759, 0.826, 21.486], [-6.984, 3.942, 23.249], [-1.776, 9.126, 23.279], [-2.841, 1.865, 23.284], [2.344, 7.066, 23.268], [-4.905, 8.1, 23.284], [-3.855, 4.981, 23.292], [-0.759, 6.029, 23.275], [0.275, 2.915, 23.26], [-3.861, 10.183, 24.936], [-2.77, 7.044, 25.14], [0.278, 8.09, 25.125], [1.266, 5.013, 25.08], [-5.95, 6.025, 24.947], [-4.882, 2.889, 25.097], [-1.784, 3.955, 25.104], [-0.781, 0.848, 25.058]]}, "structure_relaxed_in_r2scan": {"lattice_angstrom": [[4.156, 8.311, 0.0], [-8.311, 4.156, 0.0], [-1.37, -2.189, 42.65]], "species": ["Rh", "Rh", "Rh", "Rh", "Rh", "Rh", "Rh", "Rh", "As", "As", "Y", "Y", "Y", "Y", "Y", "Y", "As", "As", "As", "In", "In", "In", "In", "In", "Y", "Y", "As", "As", "As", "As", "As", "Al", "Al", "Al", "Al", "Al", "As", "As", "As", "As", "As", "In", "In", "In", "In", "In", "As", "As", "As", "As", "As", "Al", "Al", "Al", "Al", "Al", "As", "As", "As", "As", "As", "In", "In", "In", "In", "In", "As", "As", "As", "As", "As", "Al", "Al", "Al", "Al", "Al", "As", "As", "As", "As", "As", "In", "In", "In", "In", "In", "As", "As", "As", "As", "As", "Y", "Al", "Al", "Al", "Y", "Al", "Al", "As", "As", "As", "As", "As", "Y", "Y", "Y", "Y", "Y", "Y", "Y", "As", "Rh", "Rh", "Rh", "Rh", "Rh", "Rh", "Rh", "Rh", "Y", "Y", "Y", "Y", "Y", "Y", "Y", "Y", "Rh", "Rh", "Rh", "Rh", "Rh", "Rh", "Rh", "Rh", "Y", "Y", "Y", "Y", "Y", "Y", "Y", "Y", "Rh", "Rh", "Rh", "Rh", "Rh", "Rh", "Rh", "Rh", "Y", "Y", "Y", "Y", "Y", "Y", "Y", "Y"], "cartesian_positions_angstrom": [[-5.654, 6.15, -15.831], [-3.547, 10.302, -15.94], [0.598, 8.246, -15.47], [-0.352, 0.98, -15.818], [1.65, 4.99, -15.541], [-2.561, 7.134, -15.632], [-4.574, 3.078, -15.587], [-1.433, 3.991, -15.713], [-6.627, 3.988, -14.574], [-4.549, 8.299, -14.574], [-0.472, 5.929, -13.914], [2.999, 7.319, -13.966], [-2.533, 2.204, -13.836], [-1.88, 9.39, -13.759], [-4.0, 5.412, -13.748], [0.857, 2.598, -13.756], [-1.965, 4.512, -11.854], [0.37, 8.236, -12.609], [-0.534, 0.928, -11.845], [-5.73, 8.908, -12.261], [-6.163, 4.333, -11.591], [-2.225, 9.864, -10.467], [-2.106, 6.838, -10.26], [-1.912, 2.533, -10.11], [2.042, 7.386, -10.473], [2.061, 3.827, -9.423], [-4.214, 6.245, -8.631], [0.082, 2.134, -8.436], [0.08, 6.144, -8.68], [-4.183, 1.993, -8.778], [-4.263, 10.281, -8.672], [-4.203, 4.117, -7.368], [-4.03, 8.268, -7.173], [0.003, -0.078, -7.257], [-0.115, 4.181, -7.09], [0.103, 8.26, -7.325], [-6.23, 4.135, -5.922], [-6.212, 8.321, -5.891], [2.106, 8.305, -5.885], [-2.204, 4.164, -5.864], [-1.956, 8.314, -5.891], [-2.078, 10.389, -4.298], [-6.233, 6.233, -4.298], [2.078, 6.233, -4.298], [-2.078, 2.078, -4.298], [-2.078, 6.233, -4.298], [-4.156, 2.078, -2.695], [-4.156, 6.233, -2.695], [-4.156, 10.389, -2.695], [0.0, 2.078, -2.695], [0.0, 6.233, -2.695], [-4.156, 4.156, -1.348], [-4.156, 8.311, -1.348], [0.0, 0.0, -1.348], [0.0, 4.156, -1.348], [0.0, 8.311, -1.348], [-6.233, 4.156, 0.0], [-6.233, 8.311, 0.0], [2.078, 8.311, 0.0], [-2.078, 4.156, 0.0], [-2.078, 8.311, 0.0], [-2.078, 10.389, 1.603], [-6.233, 6.233, 1.603], [2.078, 6.233, 1.603], [-2.078, 2.078, 1.603], [-2.078, 6.233, 1.603], [-4.156, 2.078, 3.206], [-4.156, 6.233, 3.206], [-4.156, 10.389, 3.206], [0.0, 2.078, 3.206], [0.0, 6.233, 3.206], [-4.156, 4.156, 4.554], [-4.156, 8.311, 4.554], [0.0, 0.0, 4.554], [0.0, 4.156, 4.554], [0.0, 8.311, 4.554], [-6.231, 4.163, 5.93], [-6.239, 8.252, 5.93], [2.08, 8.238, 5.868], [-2.077, 4.127, 5.918], [-2.084, 8.425, 5.885], [-2.239, 6.326, 7.359], [-2.174, 1.956, 7.45], [2.012, 6.188, 7.483], [-6.212, 6.201, 7.604], [-1.968, 10.443, 7.59], [-0.171, 6.443, 9.032], [-0.073, 2.021, 9.136], [-4.151, 10.268, 9.2], [-4.083, 2.304, 9.242], [-4.11, 6.291, 9.305], [-2.063, 4.26, 10.042], [3.988, 8.237, 10.448], [0.055, 8.515, 10.499], [-3.52, 8.287, 10.705], [1.728, 5.499, 10.846], [-7.089, 6.737, 11.37], [-4.434, 5.229, 11.854], [2.032, 8.061, 11.943], [-0.434, 4.133, 12.244], [-6.803, 4.394, 12.244], [-1.659, 8.811, 12.228], [-5.073, 7.914, 12.616], [-0.85, 1.453, 14.028], [-4.58, 3.079, 14.165], [-2.734, 6.617, 14.087], [-3.782, 10.231, 14.245], [0.305, 8.108, 14.431], [1.154, 4.868, 14.485], [-5.939, 5.976, 14.685], [-1.857, 3.982, 15.084], [-1.762, 9.175, 16.008], [-4.831, 8.126, 16.053], [-2.838, 1.85, 16.085], [2.394, 7.061, 16.017], [-3.864, 4.969, 16.263], [-6.959, 3.878, 16.073], [-0.768, 6.048, 16.157], [0.236, 2.921, 16.221], [-3.857, 10.177, 17.815], [-2.829, 7.106, 17.897], [0.292, 8.109, 17.951], [1.367, 5.006, 17.975], [-5.945, 6.027, 18.059], [-4.922, 2.886, 17.912], [-1.794, 3.953, 18.107], [-0.751, 0.802, 17.854], [-6.998, 3.935, 19.726], [-1.794, 9.141, 19.729], [-2.825, 1.862, 19.739], [2.379, 7.075, 19.718], [-4.888, 8.117, 19.751], [-3.86, 4.988, 19.761], [-0.754, 6.036, 19.743], [0.277, 2.909, 19.754], [-3.868, 10.182, 21.452], [-2.828, 7.068, 21.558], [0.286, 8.105, 21.533], [1.327, 4.992, 21.55], [-5.941, 6.024, 21.521], [-4.905, 2.904, 21.54], [-1.797, 3.951, 21.612], [-0.758, 0.831, 21.518], [-6.979, 3.945, 23.292], [-1.777, 9.13, 23.312], [-2.838, 1.874, 23.333], [2.352, 7.067, 23.309], [-4.904, 8.104, 23.326], [-3.86, 4.983, 23.349], [-0.759, 6.025, 23.309], [0.279, 2.916, 23.301], [-3.851, 10.179, 24.975], [-2.773, 7.031, 25.212], [0.269, 8.083, 25.172], [1.259, 5.0, 25.146], [-5.956, 6.024, 25.012], [-4.874, 2.888, 25.184], [-1.77, 3.954, 25.225], [-0.773, 0.86, 25.127]]}}], "notes_on_the_results": {"notes": ["in cells 1, 2, 3 and 4 the two interfaces together are rich in the semiconductor's anions, as the search could choose among a face's endings and add atoms; a real contact with fewer to draw on could have another barrier", "at electron barriers under 0.08 eV the Fermi level is inside r²SCAN's own conduction band, whose electrons may hold the barrier up", "in all of its cells the two crystals have mixed, so the interface isn't abrupt: the barrier there is that of the mixed layer found, and not of the contact's own crystal and face, and the interface energy includes the heat of that reaction, as far as this thin cell and short search let it go", "the search could add or remove atoms at the chemical potentials given, as if from a reservoir, and the interface energy includes what that gained; had the two crystals been their only source, with pure elements left over or the alloy's proportions shifted, the same cells would give 0.50 J/m², or less if those elements reacted in turn", "along (001) this ordered alloy is a stack of pure planes, and the search tried only three of each face's four endings, so which parent compound's layer meets the contact, and a surplus of up to a plane, may come from that limit or from only a slight preference"]}, "run_times": ["structure search with the learned potential PET-MAD, 4 runs (159 to 168 atoms): 849 to 1,341 s each on 16 vCPUs (AMD EPYC).", "r²SCAN relaxation in our DFT code, 4 runs (159 to 168 atoms): 203 to 467 s each on 16 vCPUs (AMD EPYC).", "r²SCAN single point in our DFT code (166 atoms): 980 s on 60 vCPUs (Intel Xeon).", "r²SCAN single point in our DFT code, 3 runs (159 to 168 atoms): 138 to 452 s each on 60 vCPUs (AMD EPYC, Intel Xeon)."]}